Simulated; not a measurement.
{"formula": "K2Pt(CN)4Cl2", "space_group": "P2_1/c", "property": "spin–orbit splittings at the band edges", "method": {"name": "r²SCAN with spin–orbit coupling", "program": "dft", "known_error": "In our tests on 11 semiconductors with no atom heavier than tellurium, r²SCAN's split-off energies were typically 5% under the measured ones (in Carrier and Wei, arXiv:cond-mat/0403409), while its gaps are usually too narrow, and its spin splittings have had only one test against measurement (Sakano et al., arXiv:1205.3005)."}, "notes": ["The bands, and so the gap, were made self-consistent with spin–orbit coupling, with no atom moved.", "The crystal has an inversion, which with time reversal keeps every level twofold, so no band's spins are split.", "The remaining notes are on the crystal's structure and ground state.", "In our tests on compounds of Rh, Ir, Pd, Pt or Au with oxygen or a halogen, the gap in r²SCAN was typically 30 to 50% narrower than HSE06's, which may itself be too wide."], "caution": "Some of these results are doubtful; see the notes after them.", "values": {"r²SCAN_gap_without_the_coupling_eV": 2.85, "r²SCAN_gap_with_the_coupling_eV": 2.85, "valence_top_at": "Γ", "conduction_bottom_at": "Γ", "valence_spin_splitting_meV": 0, "valence_spin_splitting_coefficient_α_eV_Å": 0, "conduction_spin_splitting_meV": 0, "conduction_spin_splitting_coefficient_α_eV_Å": 0}, "structure": {"cell": {"a": 7.131, "b": 8.98, "c": 8.534, "beta": 106.37}, "sites": [["K", "4e", 0.4838, 0.2271, 0.3742], ["Pt", "2a", 0, 0, 0], ["C", "4e", 0.1945, 0.5517, 0.7127], ["C", "4e", 0.2057, 0.5399, 0.3864], ["N", "4e", 0.315, 0.5787, 0.832], ["N", "4e", 0.3317, 0.5614, 0.3283], ["Cl", "4e", 0.1087, 0.2493, 0.037]], "relaxed_in": "r²SCAN", "starting_structure": "a measured one from the Crystallography Open Database"}, "ground_state": {"method": "r²SCAN", "program": "dft", "energy_above_hull_meV_per_atom": 360, "magnetic_order": "none"}, "notes_on_the_results": {"notes": ["Without the coupling, the valence edge at Γ has three levels within 280 meV. With it, the second pair of levels there lies 202 meV lower than the first, and the third 354 meV lower. The closest fit to one threefold level has a split-off energy of 179 meV. That doesn't count as a value, since without the coupling another level lies only 143 meV beyond them, and may be among those pairs.", "Without the coupling, the conduction edge isn't a threefold level that lies clear of the other bands, so it gets no split-off energy."]}, "run_times": {"this_property": ["r²SCAN+SOC single point with band energies (26 atoms, 24 k-points, with a search for the band edges over many further k-points): 27 s on 16 vCPUs (AMD EPYC)."]}}